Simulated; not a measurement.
{"formula": "Cm2O2(CN2)", "space_group": "P-3m1", "property": "band gap", "method": {"name": "HSE06, without phonons or spin–orbit coupling, but for the values that name the coupling", "program": "dft", "known_error": "We have no test on such magnets, and in our tests on four magnetic dioxides of actinides HSE06 missed the measured gap by 0.3 eV on average."}, "notes": ["Whether the gap is direct is judged in the zone of the magnetic cell, which is twice as large as the crystal's primitive cell and folds its bands.", "That is with the moments along c, and is only an estimate, since a magnet's band edges may be other states in the two methods.", "The remaining notes are on the crystal's structure and ground state.", "Nearly all the compounds of Cm from which the hull is built are copies of like elements' compounds, so a missing competing phase is likelier than usual.", "r²SCAN can choose the wrong magnetic order, or give one to a crystal that really has none."], "structure": {"cell": {"a": 3.859, "c": 8.29}, "sites": [["Cm", "2d", "1/3", "2/3", 0.3192], ["C", "1a", 0, 0, 0], ["O", "2d", "1/3", "2/3", 0.6021], ["N", "2c", 0, 0, 0.1482]], "relaxed_in": "r²SCAN", "starting_structure": "a calculated one, made by putting other elements into a structure from the Materials Project or the Crystallography Open Database, with its cell estimated from like compounds, by learned potentials and a fit to DFT's volumes"}, "values": {"band_gap_eV": 4.57, "gap_type": "direct", "least_direct_gap_eV": 4.57, "band_gap_with_spin_orbit_eV": 4.19}, "ground_state": {"method": "r²SCAN", "program": "dft", "energy_above_hull_meV_per_atom": 0, "band_gap_eV": 3.42, "band_gap_with_spin_orbit_eV": 3.04, "magnetic_order": "antiferromagnetic"}, "notes_on_the_results": {"notes": ["The gap with spin–orbit coupling is HSE06's, less the 0.38 eV that the coupling takes from the gap in r²SCAN on this structure."]}, "run_times": {"this_property": ["HSE06 single point with band energies (14 atoms, 36 k-points, bands at 7 k-points, spin-polarised): 1.9 min on 16 vCPUs (AMD EPYC)."]}}